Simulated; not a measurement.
{"formula": "Mg2Ag7Sn2Bi", "space_group": "Cmmm", "property": "Mössbauer parameters", "of": {"nucleus": "119Sn"}, "method": {"name": "r²SCAN", "program": "dft", "known_error": "In our tests its isomer shifts missed 27 measured ones by 0.12 mm/s on average, and its splittings were typically a quarter off, and too large for tin(II)."}, "notes": ["The parameters are for atoms at rest. Velocities are for the γ ray of 23.87 keV. The splitting has the sign of eQVzz, for the excited level's tabulated quadrupole moment Q of −132 mb (Stone, IAEA, INDC(NDS)-0833, 2021).", "The isomer shift is against CaSnO₃ or SnO₂, from the density at the nucleus by a straight line that is fitted to the measured shifts of 27 sites. How well it ranks similar crystals hasn't been tested.", "Spin–orbit coupling is left out, which can move the gradients at and beside Sn and Bi. In our tests it moved some heavy elements' by next to nothing, and Bi's in Bi₂Se₃ by over half.", "Where the asymmetry is near 1, the signs and Vzz's axis say little.", "The remaining notes are on the crystal's structure and ground state.", "r²SCAN puts grey tin, the reference for Sn, about 0.1 eV per atom too far below white tin, the metal (against the real difference in Mehl et al., arXiv:2010.07168). So a metal's formation energy can be about 0.1 eV too high for each Sn atom, as our fit to measured intermetallics also finds, with a wide scatter. That changes its energy above the hull only where elemental Sn is a competing phase."], "values": {"sites": {"Sn": {"isomer_shift_mm_per_s": 2.1, "quadrupole_splitting_mm_per_s": -0.49, "Vzz_1e21_V_per_m2": 5.24, "asymmetry": 0.89, "Vzz_axis": "along b (towards a neighbouring Mg)"}}}, "structure": {"cell": {"a": 5.963, "b": 6.285, "c": 13.208}, "sites": [["Mg", "4k", 0, 0, 0.317], ["Ag", "2a", 0, 0, 0], ["Ag", "4h", 0.2441, 0, 0.5], ["Ag", "8m", 0.25, 0.25, 0.1676], ["Sn", "4l", 0, 0.5, 0.3161], ["Bi", "2b", 0.5, 0, 0]], "relaxed_in": "r²SCAN", "starting_structure": "a calculated one from the Alexandria database"}, "ground_state": {"method": "r²SCAN", "program": "dft", "energy_above_hull_meV_per_atom": 111, "magnetic_order": "none"}, "notes_on_the_results": {"notes": ["At Sn, a coarser mesh of k-points changes the quadrupole splitting by 0.03 mm/s.", "By Löwdin's projections, Sn's valence shell holds 1.72 s and 3.55 p electrons, of which the p orbital along the axis of Vzz holds 1.15 electrons, and the two across it 1.20 each on average. These counts move charge from anions to cations, so they compare only between sites with like neighbours, and to about 0.03 electron. In our tests an imbalance of under 0.2 electron followed the gradient poorly. In a few test crystals an s electron was worth about +3.6 mm/s of shift, and a p electron −0.4."]}, "run_times": {"this_property": ["r²SCAN single point with electric field gradients, 2 runs (12 atoms): 15 s (768 k-points) and 15 s (432 k-points) on 16 vCPUs.", "r²SCAN single point (12 atoms, 432 k-points): 28 s on 16 vCPUs (Intel Xeon).", "Together these used 15 vCPU-minutes."]}}